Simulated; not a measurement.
{"property": "XPS core-level shifts at a defect", "host": "monoclinic HfO₂", "formula": "HfO2", "space_group": "P2_1/c", "defect": "an interstitial Ni", "symbol": "Ni_i(0)", "charge": 0, "series": ["Core-level shifts of Ni in monoclinic HfO₂", "Core-level shifts of the host's atoms around an interstitial guest in monoclinic HfO₂"], "method": "Every value is calculated by DFT, and not measured, in the plane-wave PAW program VASP 6.6.1. The cell has 144 sites, on a lattice from r²SCAN in our DFT code, with one mean-value k-point, a cutoff of 410 eV, a finer grid for the density than usual and the PAW files Hf_sv_GW, Ni and O. The start is the lowest state of this charge in an earlier search of many sites, shapes and spins, in r²SCAN and HSE06. Its relaxation is in the meta-GGA r²SCAN, as a closed shell. That state's bonds, charges and core levels are used to choose at most three atoms, within 5.5 Å of the defect. On that structure, r²SCAN, the screened hybrid HSE06 and the GGA PBEsol give each one's binding energy as the difference of two total energies (ΔSCF), without and with a whole core hole. Its electron leaves the cell, the valence electrons relax, and the atoms and the other core electrons are held. The hole has no spin, and there is no spin–orbit coupling. Such an energy holds a constant of the PAW file, so only its shift is given, from a reference in the same supercell. Our own code aligns each cell with the perfect one by its far atoms' core levels, and takes out the potential of a charged defect's images, as Kumagai and Oba's point charges (Phys. Rev. B 89, 195205) in the crystal's calculated static permittivity. Bader charges are from critic2, with the smooth valence density summed in the whole density's basins, so they can differ from all-electron ones. The warm-ups start from neutral atoms' density, which in a charged cell draws a harmless warning from VASP's mixer (BRMIX).", "definitions": "A positive shift is to a higher binding energy. It's that between two peaks of one sample, with one Fermi level, in the limit of few defects. A defect that moves the Fermi level also moves all the peaks together, which isn't counted. A charged defect's own potential is counted, with no screening by free carriers or by a nearby defect of the other sign. The initial-state part is from the Kohn–Sham core level in the ground state, and the screening part is the rest, which is negative where the electrons screen the hole better than at the reference. The final state is the one that an SCF with a closed shell reached, and there are no satellites, widths or intensities. Few atoms lie beside a dilute defect, so a shift doesn't show that its peak could be seen. A small v is a vacancy.", "lab_check": "This method missed its lab check, whose mark was a mean miss of 25%. On 36 shifts of a host's atom with one or two known bonds changed, r²SCAN's mean miss was 0.63 eV, or 56% of the measured shifts' mean size (59% in HSE06 and 52% in PBEsol). Of the 34 that were measured at 0.3 eV or more, it gave 33 the right sign and 1 almost no shift, but it gave the smaller shift of Si–H in silicon the wrong sign. All are lines of O, C, Si, Ge or As, so no metal's line was checked, and none was measured at a lone defect in a bulk crystal. They are of the same bond at a surface, at an interface or in a film, where its strain, screening and charge differ. Our shift was too large in 13 of the 14 where our defect was charged (mostly O–H), and too small in 15 of the 22 where it was neutral. On 6 shifts between two forms of a guest, mostly in heavily doped or implanted samples, r²SCAN's mean miss was 2.55 eV (89%), with every sign right. Most of that miss is from two shifts in SiO₂ between forms of opposite charge, which it made about 2.5 times too large.", "known_error": "In our tests in r²SCAN, a cell about twice as large moved 35 shifts at 16 charged defects by a mean 0.02 eV (1.5% of their mean size) and at most 0.08, and 12 shifts at 6 neutral ones by a mean 0.04 eV (6%) and at most 0.15, at a deep defect in silicon. A cutoff of 600 eV with harder PAW files for the light elements moved 20 shifts by a mean 0.01 eV (0.7%). Like atoms' core levels in the perfect cells differ by up to 0.04 eV, and mostly by under 0.01, so a shift of under 0.1 eV means little. Searching 47 defects again, with three times the random moves, found a state that was over 0.1 eV lower at 5 of their 154 stable charges (3%), all in oxides.", "notes": ["In our tests on a few gas molecules, this PAW file for Hf, with its frozen core, made Hf 4f shifts from the HfO₂ molecule's line about 0.3 eV (19%) larger than all-electron ΔSCF's in PySCF."], "lines": [{"line": "Ni 2p", "atom": "Ni1", "which": "the defect's own Ni", "neighbours_in_r²SCAN": "4 O at 1.87 to 2.31 Å and 5 Hf at 2.59 to 2.75 Å", "Bader_charge_in_r²SCAN_e": 0.27, "against": "the line of Ni_i(+2) in the same crystal", "note": "With the hole in the reference the lowest empty level lies only 0.17 eV in r²SCAN and 0.16 eV in PBEsol above the highest filled one, at this k-point. So some charge may have fallen towards that hole, or another final state may lie close by, and this shift is less sure.", "shift_eV": {"r²SCAN": -4.09, "HSE06": -5.31, "PBEsol": -3.46}, "agreement_between_methods": "The three methods agree on the sign. They span 1.85 eV, or 43% of their mean size.", "parts_in_r²SCAN_eV": {"initial_state": -3.44, "screening": -0.65}, "alignment_and_images_included_in_r²SCAN_eV": -0.37, "reference_sites_in_r²SCAN": [{"neighbours": "4 O at 1.85 to 1.86 Å and 2 Hf at 2.52 Å", "Bader_charge_e": 0.9}]}, {"line": "O 1s", "atom": "O2", "which": "the O whose bonds the defect changes most, or one of several such, which is on or near a site of its own, 1.9 Å from the nearest part of the defect", "neighbours_in_r²SCAN": "1 Ni at 1.87 Å and 3 Hf at 2.09 to 2.21 Å", "Bader_charge_in_r²SCAN_e": -1.26, "against": "the line of O on the same kind of site in the perfect crystal", "shift_eV": {"r²SCAN": 0.75, "HSE06": 0.73, "PBEsol": 0.78}, "shift_from_the_mean_line_of_all_its_sites_eV": {"r²SCAN": 0.51, "HSE06": 0.47, "PBEsol": 0.54}, "agreement_between_methods": "The three methods agree on the sign. They span 0.05 eV, or 7% of their mean size.", "parts_in_r²SCAN_eV": {"initial_state": 0.85, "screening": -0.1}, "alignment_and_images_included_in_r²SCAN_eV": 0.1, "reference_sites_in_r²SCAN": [{"share": 0.5, "neighbours": "4 Hf at 2.14 to 2.25 Å", "Bader_charge_e": -1.36, "shift_from_the_mean_eV": 0.24}, {"is_this_atom's": true, "share": 0.5, "neighbours": "3 Hf at 2.04 to 2.14 Å", "Bader_charge_e": -1.3, "shift_from_the_mean_eV": -0.24}]}, {"line": "Hf 4f", "atom": "Hf6", "which": "the Hf whose bonds the defect changes most, or one of several such, which is on or near a site of its own, 2.6 Å from the nearest part of the defect", "neighbours_in_r²SCAN": "7 O at 2.05 to 2.32 Å and 1 Ni at 2.59 Å", "Bader_charge_in_r²SCAN_e": 2.57, "against": "the line of Hf in the perfect crystal", "shift_eV": {"r²SCAN": -0.49, "HSE06": -0.5, "PBEsol": -0.41}, "agreement_between_methods": "The three methods agree on the sign. They span 0.09 eV, or 19% of their mean size.", "parts_in_r²SCAN_eV": {"initial_state": -0.21, "screening": -0.28}, "alignment_and_images_included_in_r²SCAN_eV": 0.1, "reference_sites_in_r²SCAN": [{"neighbours": "7 O at 2.04 to 2.25 Å", "Bader_charge_e": 2.66}]}], "structure_in_r²SCAN": {"shape": "One Ni lies between the sites, with 4 O at 1.87 to 2.31 Å and 5 Hf at 2.59 to 2.75 Å.", "largest_force_eV_per_Å": 0.03, "triplet_above_the_closed_shell_at_this_structure_and_k_point_eV": 2.04, "nearest_and_most_shifted_atoms": {"columns": "atom, x, y and z (Å from the defect's middle), Bader charge (e), and initial-state shift (eV; Hf 4f, Ni 2p and O 1s) from its own site in the perfect crystal, or for one of the defect's own atoms from its reference", "rows": ["Ni1 0.000 0.000 0.000 +0.27 -3.44", "O2 0.864 1.302 -1.026 -1.26 +0.85", "O3 -1.444 -0.897 0.900 -1.33 +0.70", "O4 1.380 -1.481 -0.070 -1.30 +0.52", "O5 -1.069 -1.065 -1.744 -1.36 +0.15", "Hf6 -0.850 0.599 2.368 +2.57 -0.21", "Hf7 -0.420 -2.571 -0.316 +2.59 -0.03", "Hf8 2.571 0.121 -0.741 +2.60 +0.01", "Hf9 -2.608 0.158 -0.724 +2.60 -0.14", "Hf10 -0.463 2.697 -0.220 +2.59 -0.07", "O11 0.263 2.189 1.721 -1.29 +0.03", "O12 -2.129 1.667 0.754 -1.36 -0.20", "O13 0.873 -0.535 2.614 -1.31 +0.04", "O14 -1.537 1.667 -1.934 -1.36 +0.09", "Hf15 0.019 0.557 -2.928 +2.65 +0.16", "O16 1.746 -0.521 -2.611 -1.30 +0.04", "Hf17 -3.079 3.160 1.925 +2.66 -0.18"]}, "references": {"Ni_i(+2)": "One Ni lies between the sites, with 4 O at 1.85 to 1.86 Å and 2 Hf at 2.52 Å."}, "primitive_cell_Å": ["5.1136 0.0000 -0.0068", "0.0000 5.1816 0.0000", "-0.8647 0.0000 5.2237"], "supercell_matrix": [[-1, 2, -1], [1, 2, 1], [2, -1, -1]], "nearest_image_Å": 12.4}, "run_times": ["r²SCAN relaxation in VASP, with core levels and a triplet's single point, 2 runs (145 atoms): 1,283 to 2,616 s each on 16 vCPUs (AMD EPYC).", "r²SCAN relaxation of the perfect cell in VASP, with core levels (144 atoms): 401 s on 16 vCPUs (AMD EPYC).", "r²SCAN single point in VASP, and its Bader charges in critic2, 3 runs (144 to 145 atoms): 543 to 1,564 s each on 16 vCPUs (AMD EPYC).", "r²SCAN single points without a core hole and with each, in VASP, from a semilocal warm-up, 4 runs (144 to 145 atoms): 450 to 3,802 s each on 16 vCPUs (AMD EPYC, Intel Xeon).", "HSE06 single point without a core hole, in VASP, from a semilocal warm-up, 3 runs (144 to 145 atoms): 1,545 to 2,625 s each on 16 vCPUs (AMD EPYC, Intel Xeon).", "HSE06 single point with a core hole, in VASP, from a semilocal warm-up, 7 runs (144 to 145 atoms): 1,078 to 13,815 s each on 16 vCPUs (AMD EPYC, Intel Xeon).", "PBEsol single points without a core hole and with each, in VASP, from a semilocal warm-up, 4 runs (144 to 145 atoms): 258 to 1,574 s each on 16 vCPUs (AMD EPYC).", "PBEsol single point without a core hole, in VASP, from a semilocal warm-up (144 atoms): 178 s on 16 vCPUs (AMD EPYC)."]}